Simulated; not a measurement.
{"formula": "MgTaZn2", "space_group": "P4/mmm", "property": "relaxed structure and formation energy", "method": {"name": "r²SCAN", "program": "dft", "known_error": "On alloys and other crystals with few anions or none in our tests, it missed measured formation enthalpies by 0.05 eV per atom and volumes by 1.5% on average. Its competing phases and elements may have used any of our builds. Put on one zero, their energies agreed within 0.13 meV per atom in nine of ten, but about one magnetic run in fifty ended in another state."}, "notes": ["The values with spin–orbit coupling rest on a further run, with no atom moved. All the others leave it out.", "The hull is built from a list of measured and predicted phases of these elements, in the same method. Most of those were relaxed by a learned potential and then loosely by DFT, which in a few left the potential's cell as it was.", "In our tests the cohesive energies of 22 transition metals missed by 0.4 eV per atom on average, and a compound carries its elements' errors in proportion.", "The states at the Fermi level are averaged over about 0.1 eV.", "The formation energy is relative to hcp Mg, bcc Ta and hcp Zn.", "Our list of phases has no other structure of this formula, so none was compared."], "values": {"formation_energy_eV_per_atom": -0.04, "energy_above_hull_meV_per_atom": 95, "cohesive_energy_eV_per_atom": 3.19, "band_gap_eV": 0.0, "states_at_fermi_level_per_eV_per_atom": 0.27, "unenhanced_sommerfeld_coefficient_mJ_per_K2_per_mol_of_atoms": 0.64, "density_g_per_cm3": 8.65, "volume_Å3_per_atom": 16.12, "magnetic_order": "none", "formation_energy_with_spin_orbit_eV_per_atom": -0.04, "band_gap_with_spin_orbit_eV": 0.0, "states_at_fermi_level_with_spin_orbit_per_eV_per_atom": 0.29, "dimensions_of_bonding": 3, "is_polar": false, "nearest_neighbours_Å": {"Ta–Zn": 2.79, "Mg–Zn": 2.8}, "neighbours": {"Mg": "8 Zn at 2.80 Å and 4 Mg at 2.93 Å [cuboctahedron]", "Ta": "8 Zn at 2.79 Å and 4 Ta at 2.93 Å [cuboctahedron]", "Zn": "4 Ta at 2.79 Å, 4 Mg at 2.80 Å and 4 Zn at 2.93 Å [cuboctahedron]"}, "shortest_distances_of_other_pairs_Å": {"Mg–Ta": 3.76}, "lowest_mixture_of_other_formulas": [{"formula": "Ta6Zn7", "space_group": "R-3m", "share_of_atoms": 0.542, "formation_energy_eV_per_atom": -0.154, "structure_is_from": "the Materials Project"}, {"formula": "MgZn2", "space_group": "P6_3/mmc", "share_of_atoms": 0.312, "formation_energy_eV_per_atom": -0.165, "structure_is_from": "the Materials Project"}, {"formula": "Mg", "share_of_atoms": 0.146}], "energy_above_that_mixture_meV_per_atom": 95}, "structure": {"cell": {"a": 2.93, "c": 7.511}, "sites": [["Mg", "1a", 0, 0, 0], ["Ta", "1b", 0, 0, 0.5], ["Zn", "2h", 0.5, 0.5, 0.2504]], "relaxed_in": "r²SCAN", "before_relaxation": {"source": "a calculated one from the Alexandria database", "space_group": "P4/mmm", "cell": {"a": 2.947, "c": 7.664}, "sites": [["Mg", "1a", 0, 0, 0], ["Ta", "1b", 0, 0, 0.5], ["Zn", "2h", 0.5, 0.5, 0.2521]]}}, "notes_on_the_results": {"notes": ["DFT reaches this structure both by itself and after a learned potential has taken the relaxation's first steps. No distortion of lower symmetry was looked for, except any that an order of spins or orbitals brings, so the crystal may be unstable against one.", "No lower state came from starting with parallel or opposed spins."]}, "run_times": {"relaxation_and_ground_state": ["The learned potential PET-MAD, first guess at the structure, which DFT may not use (4 atoms): 10 s on 4 vCPUs (AMD EPYC).", "r²SCAN single point, 11 runs: from 6 s (4 atoms, 486 k-points, light settings) to 14 s (8 atoms, 288 k-points, spin-polarised, light settings) on 4 vCPUs (Intel Xeon), summing to 1.7 min.", "r²SCAN relaxation, 3 runs (4 atoms): from 9 s (256 k-points, 4 steps) to 16 s (588 k-points, 7 steps) on 4 vCPUs (Intel Xeon), summing to 36 s.", "r²SCAN relaxation (4 atoms, 3,072 k-points, 5 steps): 5 s on 16 vCPUs (AMD EPYC).", "r²SCAN single point with band energies (4 atoms, 726 k-points, bands at 286 k-points): 14 s on 4 vCPUs (Intel Xeon).", "r²SCAN single point with density of states (4 atoms, 2,250 k-points): 20 s on 4 vCPUs (Intel Xeon).", "r²SCAN+SOC single point with density of states (4 atoms, 2,250 k-points): 11 s on 16 vCPUs (AMD EPYC).", "Together these used 16 vCPU-minutes."]}}